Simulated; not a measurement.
{"formula": "CsXeF7", "space_group": "P2_13", "property": "lattice thermal conductivity", "of": {"temperature_K": 600}, "method": {"name": "the phonons' Boltzmann equation with three-phonon, four-phonon and isotope scattering, and wave-like tunnelling between branches, on forces from r²SCAN", "program": "The DFT code, phono3py 4.13 and FourPhonon 1.3, with our own scripts for the force constants", "known_error": "In our tests near 300 K, some in PBEsol, crystals that were too anharmonic for this method or had imaginary modes came out at 0.3 to 4 times the measured value."}, "notes": ["The crystal is taken as perfectly ordered, and any mixing of its elements on one kind of site, as in a solid solution, would usually lower the conductivity, and greatly if their masses differ widely.", "An element's sites are numbered in the order in which the structure lists them.", "Wavevectors q are in the reciprocal axes of the conventional cell.", "The values leave out spin–orbit coupling.", "The remaining notes are on the crystal's structure and ground state.", "The gap of a halide in r²SCAN is typically 25 to 35% too narrow, by our tests.", "With spin–orbit coupling a gap in r²SCAN is usually too narrow, so it needn't be nearer the real one than the gap without."], "caution": "Some of these results are doubtful; see the notes after them.", "values": {"conductivity_W_per_m_K": null}, "structure": {"cell": {"a": 8.523}, "sites": [["Cs", "4a", 0.1008, 0.1008, 0.1008], ["Xe", "4a", 0.4024, 0.4024, 0.4024], ["F", "4a", 0.5432, 0.5432, 0.5432], ["F", "12b", 0.0868, 0.8208, 0.8464], ["F", "12b", 0.1082, 0.6986, 0.113]], "relaxed_in": "r²SCAN", "starting_structure": "a calculated one from the Materials Project"}, "ground_state": {"method": "r²SCAN", "program": "dft", "energy_above_hull_meV_per_atom": 0, "magnetic_order": "none"}, "notes_on_the_results": {"notes": ["The conductivity isn't settled, since at 600 K the calculated widths of its phonons are on average 37.3% of their frequencies, counting none as over 100%, and we trust this perturbation theory only up to 8%. Without four-phonon scattering, whose calculated rates are unsure once they are so high, the mean width would be 11.7%. The fitted force constants give no imaginary phonon.", "The solution itself came to 0.51 W/(m K), as a mean over directions. That and the figures below may be far off, and count as no values. In our tests, crystals that were too anharmonic mostly came out at 0.4 to 0.9 times their measured conductivities, but CuI at 4 times. The force constants were fitted to the forces in 40 randomly displaced supercells, with Born charges found by perturbation theory with r²SCAN.", "The heat capacity is 2.31 MJ/(m³ K). In displacements as large as classical thermal motion's, the cubic forces are 25% of the harmonic ones. The strongest bonds set that figure, which says little of a loosely held atom. Over all the modes, most of which carry little heat, the phonons' widths are on average 37.3% of their frequencies, and would be 11.7% without four-phonon scattering. Four-phonon collisions make 37% of the scattering of those that carry the heat.", "Half of the heat is carried by phonons below 22 cm⁻¹, and nine tenths below 490, in a spectrum that reaches 564 and whose widest gap runs from 113 to 210. Half is carried by free paths of over 1.1 nm, in modes that hold 0.59% of the heat capacity. Half is carried by phonons that are faster than 1.2 km/s, and half by those that live longer than 0.75 ps. These medians follow whichever modes still carry the heat, so more scattering can raise them.", "By frequency, in steps of 100 cm⁻¹ from zero, the shares of the heat are 83, 0, 1, 1, 7 and 8%. By branch, counted from the lowest at each wavevector, the first 6 carry 24, 23, 24, 2, 2 and 0%, and the other 102 together 24%.", "These are the 8 modes with the largest shares of the heat on this mesh of 125 wavevectors, each with its number of equivalent wavevectors, its frequency, speed and lifetime, and their joint share: branch 3 at q = (1/5, 0, 0), ×6, 18 cm⁻¹, 2.2 km/s, 1.8 ps, 12.2%; branch 3 at q = (1/5, 1/5, 0), ×12, 26 cm⁻¹, 2.0 km/s, 0.82 ps, 8.1%; branch 1 at q = (1/5, 0, 0), ×6, 9 cm⁻¹, 1.3 km/s, 3.0 ps, 7.1%; branch 1 at q = (1/5, 1/5, 0), ×12, 13 cm⁻¹, 1.2 km/s, 1.6 ps, 6.1%; branch 2 at q = (1/5, 1/5, 0), ×12, 15 cm⁻¹, 1.2 km/s, 1.6 ps, 6.0%; branch 2 at q = (1/5, 0, 0), ×6, 11 cm⁻¹, 1.3 km/s, 2.5 ps, 5.8%; branch 1 at q = (2/5, 1/5, 1/5), ×24, 23 cm⁻¹, 1.1 km/s, 0.55 ps, 2.6%; branch 2 at q = (2/5, 1/5, 1/5), ×24, 24 cm⁻¹, 1.1 km/s, 0.52 ps, 2.3%. The modes nearest Γ also stand for the longer waves that the mesh misses, so their shares, and those of the lowest frequencies, depend on the mesh. The four-phonon rates are sampled at random, so the lifetime and share of a mode that is scattered mostly that way can be far off.", "It would be 7% higher without four-phonon scattering, the same with one isotope of each element, and the same by relaxation times. Tunnelling between modes gives 92% of it, or 0.47 W/(m K), which is left out of the shares of the heat above. In grains of 100 nm, whose walls scatter every phonon, it is 0.51 W/(m K), or 100% as much. That includes 0.47 W/(m K) of tunnelling, which was calculated again with the walls' scattering added to the modes' widths. Of the heat in those grains, tunnelling aside, half is carried below 23 cm⁻¹ and nine tenths below 490, and the lowest three branches carry 71%. Tunnelling isn't calculated again for the mean values without four-phonon scattering and with one isotope of each element, but is held at 0.47 W/(m K).", "By the fitted force constants, the lowest optical mode at Γ is 37 cm⁻¹, with 44% of its kinetic energy on Xe, 41% on F (20% on F2 and 13% on F3) and 15% on Cs; and the lowest mode of the waves that double the cell, at X, is 23 cm⁻¹, moving the atoms mostly across the wavevector, with 35% of its kinetic energy on F (16% on F2 and 14% on F3), 33% on Cs and 32% on Xe. Under 40 cm⁻¹ the fit can be off by tens of cm⁻¹, and can hide a weak instability. A mode can be low because its atoms are heavy, so these shares needn't show which atom is held most loosely.", "At 600 K its phonons are strongly damped. Heat then also shifts their frequencies, which is left out, and can change the value by a third or more.", "A separate calculation of its harmonic spectrum, by frozen waves, found no imaginary mode at its own wavevectors.", "The remaining notes are on the crystal's structure and ground state.", "The ground state's band edges weren't searched for again with spin–orbit coupling, so its gap with that may be too wide."]}, "run_times": {"this_property": ["Drawing of randomly displaced supercells: 3 s on 4 vCPUs (AMD EPYC).", "r²SCAN single point, 42 runs: from 11 s (108 atoms, 2 k-points) to 52 s (180 atoms, 4 k-points) on 16 vCPUs (AMD EPYC), summing to 13 min.", "r²SCAN single point, 2 runs (108 atoms, 1 k-point): 26 to 29 s each on 4 vCPUs (AMD EPYC).", "r²SCAN DFPT permittivity and Born charges with their ground state (36 atoms, 3×3×3 k-mesh, further k-points of its own for the field's response): 29 s on 16 vCPUs (AMD EPYC).", "phono3py and FourPhonon, phonon Boltzmann transport with three-phonon scattering and randomly sampled four-phonon processes, after a fit of force constants to given forces (36 atoms, 125 three-phonon q-points): 2.5 min on 16 vCPUs (AMD EPYC).", "Together these used 4.4 vCPU-hours."]}}